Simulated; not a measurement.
{"formula": "Sr2Pt3Zn4Ga", "space_group": "P-4m2", "property": "orbital make-up of the electronic states", "method": {"name": "r²SCAN, with Löwdin's projections of the states", "program": "our DFT code", "known_error": "In our tests on 61 crystals, our DFT code and VASP agreed within 0.05 eV on a centre and 1 point on a share nine times in ten, but another choice of orbitals often changes a share by 10 to 60% of itself, and typically moves a centre by 0.1 eV, or by 0.3 for an early metal's d and 0.7 for a metal's p."}, "notes": ["Our DFT code projects the states on free atoms' orbitals, made orthogonal by Löwdin's method, and our own script averages over energy, so counts and shares are approximate.", "A shell's centre is the mean energy of the middle 80% of its filled states, over all its element's atoms, and its marks are the means around their 10% and 90% points. Its count includes its share of the bonds, so a formally empty shell has one too.", "In our tests against measurement (in arXiv:1505.05245 and arXiv:2007.11150), r²SCAN put the d states of Zn and Cd 1.6 to 3.2 eV too high.", "Energies are from the Fermi level, and states are counted down to −12 eV, or −17 for Zn 3d, Ga 4s and Ga 4p. A shell may have gaps between its marks, so its centre is a mean and needn't be a level. Weight in a distant band can pull a mark far out, and the centre too.", "Densities of states are of both spins, and are converged to about 5%, except beside narrow peaks and in dips. Those at the Fermi level are averaged over about 0.1 eV, so beside a steep edge they take in its tail.", "The empty d shell of Sr is projected on for the shares, and not for the counts.", "The d shell of Sr is wide enough to take in part of the neighbours' states, so its weight at the Fermi level can be too high.", "These states are calculated without spin–orbit coupling, which would split Pt 5d."], "caution": "Some of these results are doubtful; see the notes after them.", "values": {"filled_shells": {"Pt 5d": {"electrons_per_atom": 9.4, "centre_eV": -3.03, "lower_mark_eV": -4.8, "upper_mark_eV": -2.0}, "Zn 3d": {"electrons_per_atom": 10.0, "centre_eV": -7.29, "lower_mark_eV": -7.5, "upper_mark_eV": -6.8}, "Ga 4s": {"electrons_per_atom": 1.6, "centre_eV": -6.24, "lower_mark_eV": -8.8, "upper_mark_eV": -1.3}, "Ga 4p": {"electrons_per_atom": 2.9, "centre_eV": -2.83, "lower_mark_eV": -6.4, "upper_mark_eV": -0.3}}, "states_at_the_fermi_level_per_eV_per_atom": 0.41, "mean_states_per_eV_per_atom_in_ranges_from_the_fermi_level": {"−1.5 to 0 eV": 0.36, "−0.3 to 0 eV": 0.44, "0 to 0.3 eV": 0.36, "0 to 1.5 eV": 0.41}, "shares_at_the_fermi_level_percent": {"Ga 4p": 20, "Sr 4d": 18, "Pt 5d": 18, "Ga 4s": 2, "Zn 3d": 1, "the rest": 40}, "states_at_the_fermi_level_per_eV_per_atom_of_its_element": {"Sr 4d": 0.38, "Pt 5d": 0.24, "Zn 3d": 0.012, "Ga 4s": 0.076, "Ga 4p": 0.83}}, "structure": {"cell": {"a": 4.239, "c": 10.916}, "sites": [["Sr", "2g", 0, 0.5, 0.252], ["Pt", "1a", 0, 0, 0], ["Pt", "2g", 0, 0.5, 0.6327], ["Zn", "1c", 0.5, 0.5, 0.5], ["Zn", "1d", 0, 0, 0.5], ["Zn", "2g", 0, 0.5, 0.8658], ["Ga", "1b", 0.5, 0.5, 0]], "relaxed_in": "r²SCAN", "starting_structure": "a calculated one from the Alexandria database"}, "ground_state": {"method": "r²SCAN", "program": "our DFT code", "energy_above_hull_meV_per_atom": 61, "magnetic_order": "none"}, "notes_on_the_results": {"notes": ["Within 1.5 eV of the Fermi level the density of states, per eV and atom and averaged over about 0.1 eV, is highest (0.58) at the lower end of that range. Within 1.5 eV of the Fermi level it is lowest (0.30) at −0.70 eV.", "The rest of the states lies in shells that aren't named, such as most elements' outer s, or in no orbital, as between the atoms. At the Fermi level it is so large that the named shells are a poor description. Most metals' empty p shells aren't projected on, so their neighbours' counts and shares take in part of that weight."]}, "run_times": {"this_property": ["Our DFT code, r²SCAN single point with density of states, 2 runs (10 atoms, 324 k-points, 1,536-point k-mesh for the density of states): 33 to 35 s each on 16 vCPUs (AMD EPYC).", "Of these, the runs added for the analysis of the shells (methods run: r²SCAN) used 8.8 vCPU-minutes.", "Of these, the runs added for the analysis of the Fermi level (methods run: r²SCAN) used 9.3 vCPU-minutes.", "A calculation may also rest on runs that weren't added for it."]}}